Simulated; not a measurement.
{"formula": "C10H10ClNO4", "space_group": "P2_1/m", "property": "electric field gradients and quadrupole couplings", "method": {"name": "r²SCAN+rVV10", "program": "dft", "known_error": "In our tests on 74 crystals, 83 quadrupole couplings of various elements lay typically 10% from the measured ones, and within 25% four times in five, though small ones can be far off."}, "notes": ["The gradients are for atoms at rest. Vzz is the tensor's principal value of largest size. A coupling is the size of eQVzz/h, for the isotope's tabulated quadrupole moment Q (Stone, IAEA, INDC(NDS)-0833, 2021). A site's number counts its element's sites in the structure's order.", "Our tests had no ²H, and no ¹⁴N in a molecule. Where water or a CH₃, NH₃ or NH₄ group turns, a measured coupling is an average, and can be far smaller.", "The remaining notes are on the crystal's structure and ground state.", "In a crystal of molecules, the gap in r²SCAN+rVV10 was typically 35 to 45% narrower than by G₀W₀ in our tests."], "caution": "Some of these results are doubtful; see the notes after them.", "values": {"sites": {"C1": {"Vzz_1e21_V_per_m2": -3.05, "asymmetry": 0.63}, "C2": {"Vzz_1e21_V_per_m2": -3.58, "asymmetry": 0.62}, "C3": {"Vzz_1e21_V_per_m2": 2.98, "asymmetry": 0.18}, "C4": {"Vzz_1e21_V_per_m2": 2.53, "asymmetry": 0.21}, "C5": {"Vzz_1e21_V_per_m2": 3.28, "asymmetry": 0.51}, "C6": {"Vzz_1e21_V_per_m2": 3.65, "asymmetry": 0.41}, "H1": {"Vzz_1e21_V_per_m2": 3.23, "asymmetry": 0.09, "isotope": "2H", "quadrupole_coupling_size_MHz": 0.223, "highest_NQR_line_MHz": 0.172}, "H2": {"Vzz_1e21_V_per_m2": -0.39, "asymmetry": 0.87, "isotope": "2H", "quadrupole_coupling_size_MHz": 0.027, "highest_NQR_line_MHz": 0.026}, "H3": {"Vzz_1e21_V_per_m2": 2.78, "asymmetry": 0.08, "isotope": "2H", "quadrupole_coupling_size_MHz": 0.192, "highest_NQR_line_MHz": 0.148}, "H4": {"Vzz_1e21_V_per_m2": 2.67, "asymmetry": 0.07, "isotope": "2H", "quadrupole_coupling_size_MHz": 0.185, "highest_NQR_line_MHz": 0.142}, "H5": {"Vzz_1e21_V_per_m2": 2.87, "asymmetry": 0.06, "isotope": "2H", "quadrupole_coupling_size_MHz": 0.199, "highest_NQR_line_MHz": 0.152}, "H6": {"Vzz_1e21_V_per_m2": 2.18, "asymmetry": 0.03, "isotope": "2H", "quadrupole_coupling_size_MHz": 0.151, "highest_NQR_line_MHz": 0.114}, "O1": {"Vzz_1e21_V_per_m2": -13.3, "asymmetry": 0.4, "isotope": "17O", "quadrupole_coupling_size_MHz": 8.24, "highest_NQR_line_MHz": 2.4}, "O2": {"Vzz_1e21_V_per_m2": 10.4, "asymmetry": 0.67, "isotope": "17O", "quadrupole_coupling_size_MHz": 6.46, "highest_NQR_line_MHz": 1.81}, "N": {"Vzz_1e21_V_per_m2": 2.78, "asymmetry": 0.79, "isotope": "14N", "quadrupole_coupling_size_MHz": 1.37, "highest_NQR_line_MHz": 1.3}, "Cl": {"Vzz_1e21_V_per_m2": 35.0, "asymmetry": 0.1, "Vzz_axis": "towards a neighbouring C", "isotope": "35Cl", "quadrupole_coupling_size_MHz": 69.1, "highest_NQR_line_MHz": 34.6}}}, "structure": {"cell": {"a": 3.747, "b": 9.277, "c": 14.261, "beta": 90.45}, "sites": [["C", "2e", 0.0415, 0.25, 0.2189], ["C", "2e", 0.7617, 0.25, 0.0406], ["C", "4f", 0.0302, 0.6195, 0.8247], ["C", "4f", 0.1728, 0.6195, 0.9149], ["C", "4f", 0.1954, 0.1777, 0.5645], ["C", "4f", 0.3786, 0.0754, 0.6289], ["H", "2e", -0.0158, 0.25, 0.3615], ["H", "2e", 0.5683, 0.25, 0.7009], ["H", "4f", 0.0295, 0.0186, 0.2104], ["H", "4f", 0.0376, 0.1235, 0.5109], ["H", "4f", 0.232, 0.5185, 0.9495], ["H", "4f", 0.3469, 0.1599, 0.3294], ["O", "4f", 0.344, 0.5561, 0.6122], ["O", "4f", 0.4359, 0.6214, 0.3012], ["N", "2e", 0.187, 0.25, 0.3139], ["Cl", "2e", 0.6011, 0.25, 0.9259]], "relaxed_in": "r²SCAN+rVV10", "starting_structure": "a measured one from the Crystallography Open Database"}, "ground_state": {"method": "r²SCAN+rVV10", "program": "dft", "energy_above_hull_meV_per_atom": 229, "magnetic_order": "none"}, "notes_on_the_results": {"notes": ["By Löwdin's projections, Cl's p orbital along the axis of Vzz holds 1.27 electrons, and the two across it 1.94 each on average. These counts move charge from anions to cations, so they compare only between sites with like neighbours, and to about 0.03 electron. In our tests such counts followed large changes of a gradient, but not always those of about 10%.", "Where the asymmetry is near 1, Vzz's sign and axis say little.", "The remaining notes are on the crystal's structure and ground state.", "Its volume ends 6% smaller than in the measured structure from which it began. The calculation leaves out thermal and zero-point expansion."]}, "run_times": {"this_property": ["r²SCAN+rVV10 single point with electric field gradients (52 atoms, 84 k-points): 17 s on 16 vCPUs (Intel Xeon).", "r²SCAN+rVV10 single point (52 atoms, 84 k-points): 29 s on 16 vCPUs (Intel Xeon).", "Together these used 12 vCPU-minutes."]}}